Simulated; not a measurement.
{"formula": "RbYbS2", "space_group": "R-3m", "property": "plasma frequency and Fermi velocity", "method": {"name": "r²SCAN+rVV10", "program": "The DFT code and BoltzTraP2 26.3.1", "known_error": "In our tests on 28 metals, its plasma frequencies missed the measured ones by 13% in the median and were mostly too high, most of all in the magnets Fe and FeSn, at 1.7 and 2.6 times the measured."}, "notes": ["BoltzTraP2 interpolated the bands from 1078 irreducible k-points. The sums over the Fermi surface are at 300 K, without spin–orbit coupling, averaged over magnetic domains. The plasma frequency is Drude's, unscreened. All electrons are taken to have one mean free path λ, which isn't calculated. Correlations that make electrons heavier are left out.", "These are the figures of the magnetic order that is given, and can change much with that order.", "The remaining notes are on the crystal's structure and ground state.", "r²SCAN binds trivalent Yb too weakly, by about 0.6 eV for each Yb atom beyond its usual error, and divalent YbCl₂ by 0.4, in our tests against measurement. It also puts Yb's filled 4f levels too high, which narrows the gap of a compound of divalent Yb or closes it.", "r²SCAN+rVV10 can give a metal moments that are too large, or that the real one lacks, and can choose the wrong order."], "caution": "The crystal's structure or ground state is in some doubt; see the notes after the results.", "structure": {"cell": {"a": 4.018, "c": 22.567}, "sites": [["Rb", "3a", 0, 0, 0], ["Yb", "3b", 0, 0, 0.5], ["S", "6c", 0, 0, 0.2298]], "relaxed_in": "r²SCAN+rVV10", "starting_structure": "a measured one from the Crystallography Open Database"}, "values": {"plasma_frequency_eV": 0.71, "rms_fermi_velocity_1e5_m_per_s": 1.06, "resistivity_times_mean_free_path_1e-16_ohm_m2": 146, "lowest_plasma_frequency_eV": 0.25, "highest_plasma_frequency_eV": 0.85, "resistivity_times_mean_free_path_along_best_axis_1e-16_ohm_m2": 105, "resistivity_times_mean_free_path_along_worst_axis_1e-16_ohm_m2": 640}, "ground_state": {"method": "r²SCAN+rVV10", "program": "dft", "energy_above_hull_meV_per_atom": 1, "magnetic_order": "antiferromagnetic"}, "notes_on_the_results": {"notes": ["The plasma frequency is 0.85 eV in the ab plane and 0.25 along c, with a root mean square of 0.71.", "The resistivity times λ is 105 × 10⁻¹⁶ Ω m² in the ab plane and 640 along c, with a harmonic mean of 146.", "The remaining notes are on the crystal's structure and ground state.", "With an open 4f shell on Yb, the crystal may really have a gap: in our tests r²SCAN left none in NaYbS₂, to which HSE06 gave 2.2 eV."]}, "run_times": {"this_property": ["r²SCAN+rVV10 single point with band energies, 9 runs (16 atoms, 784 k-points, spin-polarised): from 4.2 min (bands at 62 k-points) to 6.7 min (bands at 360 k-points) on 16 vCPUs (AMD EPYC), summing to 46 min.", "BoltzTraP2, band interpolation and Boltzmann transport, 4 runs (16 atoms, 10 bands): from 3 s (62 irreducible k-points) to 6 s (1,078 irreducible k-points) on 4 vCPUs (AMD EPYC), summing to 17 s.", "Together these used 12 vCPU-hours."]}}